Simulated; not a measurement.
{"formula": "CeZnTl", "space_group": "P6_3/mmc", "property": "a calculation that gave no result", "of": {"calculation": "a slab", "settings": {"faces": 3, "most_electrons": 2100, "hybrid_electrons": 1200, "states": true, "thickness": 12, "hybrid": false}, "face": "(0 0 0 1)", "cut": "2 of 2"}, "method": {"name": "a slab, for the crystal as relaxed in r²SCAN", "program": "dft"}, "notes": ["The remaining notes are on the crystal's structure and ground state.", "A real form can lie above another if it is made at high pressure or temperature. DFT can also misrank two forms, as r²SCAN puts rutile above anatase, and hcp Co above bcc.", "r²SCAN leaves the 4f electron of trivalent Ce at the Fermi level, which can make an insulator a metal. A partly filled 4f shell has several states in r²SCAN, and a calculation can end in one that is up to 0.1 eV per atom above the lowest.", "r²SCAN can give a metal moments that are too large, or that the real one lacks, and can choose the wrong order."], "caution": "Some of these results are doubtful; see the notes after them.", "structure": {"cell": {"a": 4.762, "c": 7.686}, "sites": [["Ce", "2a", 0, 0, 0], ["Zn", "2c", "1/3", "2/3", 0.25], ["Tl", "2d", "1/3", "2/3", 0.75]], "relaxed_in": "r²SCAN", "starting_structure": "a calculated one from the Materials Project"}, "ground_state": {"method": "r²SCAN", "program": "dft", "energy_above_hull_meV_per_atom": 40, "magnetic_order": "antiferromagnetic", "kind_of_order_is_decided_in_this_method": false}, "notes_on_the_results": {"notes": ["Those differ slightly, which adds to the error of any difference between the runs, and can by itself fail a check.", "The slab of (0 0 0 1) gave no values. A run needed more time or memory than it was given.", "The remaining notes are on the crystal's structure and ground state.", "The crystal lies 40 meV per atom above another structure of this formula, one from OQMD in space group P6_3mc.", "The magnetic order is undecided, since the lowest states are too close to rank with confidence."]}, "run_times": {"this_calculation": ["The learned potential PET-OMat, first guess at the structure, which DFT may not use (12 atoms): 7 s on 4 vCPUs (AMD EPYC).", "The learned potential PET-OMat, screening and relaxations of candidate slabs, 3 runs (at most 96 atoms): from 46 s (1 face) to 5.5 min (13 faces) on 16 vCPUs (AMD EPYC), summing to 7.2 min.", "r²SCAN relaxation in a fixed cell, with its SCF unconverged, 6 runs (spin-polarised, cell with vacuum): from 12 min (24 atoms, 40 k-points) to 2.1 h (48 atoms, 24 k-points) on 16 vCPUs (AMD EPYC), summing to 4.3 h.", "r²SCAN relaxation in a fixed cell, 4 runs (24 atoms, spin-polarised, cell with vacuum): from 36 min (40 k-points, 5 steps) to 79 min (40 k-points, 7 steps) on 32 vCPUs (AMD EPYC), summing to 3.6 h.", "r²SCAN single point, with its SCF unconverged, 4 runs (24 atoms, spin-polarised, cell with vacuum): from 26 min (60 k-points) to 59 min (96 k-points) on 16 vCPUs, summing to 2.4 h.", "r²SCAN single point, 4 runs (24 atoms, spin-polarised, cell with vacuum): from 36 min (96 k-points) to 88 min (60 k-points) on 32 vCPUs, summing to 4.6 h.", "r²SCAN single point, 3 runs (12 atoms, spin-polarised): from 33 s (756 k-points) to 48 s (720 k-points) on 16 vCPUs (AMD EPYC), summing to 2.0 min.", "r²SCAN relaxation in a fixed cell, out of memory (48 atoms, 24 k-points, spin-polarised, cell with vacuum): 2 s on 32 vCPUs (Intel Xeon).", "Together these used 369 vCPU-hours."]}}